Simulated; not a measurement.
{"material": "amorphous Zn₀.₆Y₀.₄O₀.₇₃N₀.₃₁ on InGaSb₂", "family": "amorphous insulators on silicon, germanium and other cubic channels", "design": {"channel": "InGaSb2", "host": "Zn", "guest": "Y", "share": 0.4, "nitrogen": 0.3}, "what": "band alignment of amorphous Zn₀.₆Y₀.₄O₀.₇₃N₀.₃₁ and InGaSb₂(001), as the mean of 10 stacks", "method": "A stack is periodic, with two abrupt interfaces on InGaSb₂(001), and has no native oxide, interlayer, hydrogen or fixed charge. Both of the channel's faces end in Ga and In. The insulator has just enough extra anions to take the electrons of the faces' cut bonds. The channel is an unstrained, ordered cell of eight atoms, and not a random alloy. The insulator was melted and quenched between the faces by the learned potential PET-MAD, with every mass set to 25 u, under restraints that keep the channel whole, its back bonds free of anions, the anions apart and the film unpolarised. Then r²SCAN relaxed it for up to about eight steps at one k-point, with the channel's inner planes held, and lined up the two sides by the potentials at their atoms. The insulator's edges are medians over 6 cells of the glass alone, which PET-MAD quenched and r²SCAN relaxed. They are from PBE0 with 1/ε∞ of exact exchange, in one snapshot of PET-MAD's zero-point and 300 K vibrations. The channel's edges are HSE06's at r²SCAN's lattice, with the valence edge raised as spin–orbit coupling raises r²SCAN's. The code is our DFT code, but for the channel's lattice and spin–orbit shift and the glass's ε∞, which are VASP's. The optical permittivity is from r²SCAN in VASP.", "check_against_measurements": {"summary": "This method failed its check, against internal photoemission from one group on 12 channels and photoemission from seven groups on silicon. Between channels, a change in the insulator's conduction edge over the channel's valence edge was 0.68 eV off (root mean square), where 0.5 was allowed and predicting no change gives 0.70. A change of insulator was 0.69 eV off for electrons, against 0.64, and 0.87 for holes, against 0.92. Without silica, both were about twice as far off as predicting no change. Against internal photoemission, the conduction edges of insulators other than silica lay 0.5 eV too low on silicon, on average, and 0.5 eV too high on germanium. Barriers for holes were 0.7 eV too high on average, and Al₂O₃'s and HfO₂'s on silicon 0.9 to 2.3 eV too high. Nine of the alloy channels weren't compared, SiGe among them. The channel's gap, which the barrier for electrons subtracts, is unchecked, as are the density, the permittivity and the bonds.", "properties": {}}, "caveats": ["The potential feels no long-range field, and it sets where the ions near the interface end up, and so the interface's dipole. Melting eight pairs again in r²SCAN moved their mean barriers by up to 0.7 eV, and the standard errors leave that out.", "A stack has a gap if r²SCAN gives it over 0.3 eV at its one k-point. The others are averaged in, and the mean is unsound if they are the majority.", "By our own rule, a cell is partly crystallised if its cations' strongest Bragg peak is over half a perfect crystal's. Glassy ones have 0.15 to 0.4 of it, and some lie between.", "The hybrid's gaps of these glasses can miss those of real films by about 2 eV either way. Silica's is 9.9 eV against a measured 8.9 (Afanas'ev and Stesmans, 2000)."], "caution": "Some of these results are doubtful; see the notes after them.", "percent_of_stacks_with_a_gap": 90.0, "channel_gap_ev": 0.12, "values": {"electron_barrier_ev": 1.271, "hole_barrier_ev": 1.633, "insulator_gap_ev": 3.024, "density_g_cm3": 5.229, "optical_permittivity": 4.69}, "standard_errors_of_sampling": {"electron_barrier_ev": 0.098, "hole_barrier_ev": 0.099, "insulator_gap_ev": 0.042, "density_g_cm3": 0.04, "optical_permittivity": 0.049}, "standard_deviation_between_stacks_ev": 0.291, "with_the_glass_edges_from": {"r2scan": {"electron_barrier_ev": 0.868, "hole_barrier_ev": 0.886}, "hse06": {"electron_barrier_ev": 1.124, "hole_barrier_ev": 1.496}, "dielectric_dependent_pbe0_at_rest": {"electron_barrier_ev": 1.352, "hole_barrier_ev": 1.703}}, "partly_crystallised_but_counted_with_the_rest": {"stacks": "0 of 10", "cells_of_the_glass": "0 of 6"}, "definitions": "The barrier for holes is the channel's valence edge less the insulator's, and that for electrons is the insulator's conduction edge less the channel's. By our own rule, the glass's valence edge passes over one filled level for every 20 anions, which in oxides usually puts it 0.2 to 0.7 eV under the highest, and with nitrogen can put it further. Its conduction edge passes over up to as many empty levels that are spread over fewer than ten atoms.", "notes_on_the_results": {"caveats": ["The channel has next to no gap in this calculation, and any that the real one has would lower the barrier for electrons."]}, "run_times": ["r²SCAN and HSE06 on the channel's crystal in our DFT code (8 atoms): 296 s on 16 vCPUs (Intel Xeon).", "melt, quench and vibrations of the glass with PET-MAD, 6 runs (123 atoms): 1,977 to 2,168 s each on 4 vCPUs (AMD EPYC).", "r²SCAN relaxation of the glass in our DFT code, 6 runs (123 atoms): 264 to 747 s each on 16 vCPUs (AMD EPYC, Intel Xeon).", "levels of the glass in our DFT code, once with HSE06 and twice with dielectric-dependent PBE0, 6 runs (123 atoms): 520 to 1,004 s each on 16 vCPUs (AMD EPYC, Intel Xeon).", "melt and quench of the insulator on the channel with PET-MAD, 10 runs (303 atoms): 586 to 1,377 s each on 16 vCPUs (AMD EPYC, Intel Xeon).", "r²SCAN relaxation of the stack in our DFT code, 10 runs (303 atoms): 472 to 1,339 s each on 16 vCPUs (AMD EPYC, Intel Xeon)."]}